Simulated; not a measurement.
{"formula": "RaPH", "space_group": "R3m", "property": "lattice thermal conductivity", "of": {"temperature_K": 600}, "method": {"name": "the phonons' Boltzmann equation with three-phonon, four-phonon and isotope scattering, and wave-like tunnelling between branches, on forces from r²SCAN+rVV10", "program": "The DFT code, phono3py 4.13 and FourPhonon 1.3, with our own scripts for the force constants", "known_error": "In our tests near 300 K, some in PBEsol, crystals that were too anharmonic for this method or had imaginary modes came out at 0.3 to 4 times the measured value."}, "notes": ["The crystal is taken as perfectly ordered, and any mixing of its elements on one kind of site, as in a solid solution, would usually lower the conductivity, and greatly if their masses differ widely.", "Ra is taken as one isotope, and the defects that radioactive decay leaves in a real crystal, which lower its conductivity, are left out.", "Wavevectors q are in the reciprocal axes of the conventional cell.", "The vibrations are calculated without spin–orbit coupling, which can shift them with such heavy atoms.", "The remaining notes are on the crystal's structure and ground state.", "Nearly all the compounds of Ra from which the hull is built are copies of like elements' compounds, so a missing competing phase is likelier than usual.", "The gap in r²SCAN+rVV10 is typically 20 to 30% too narrow, by our tests."], "caution": "Some of these results are doubtful; see the notes after them.", "values": {"conductivity_W_per_m_K": null}, "structure": {"cell": {"a": 5.066, "c": 10.81}, "sites": [["Ra", "3a", 0, 0, 0], ["P", "3a", 0, 0, 0.4957], ["H", "3a", 0, 0, 0.3622]], "relaxed_in": "r²SCAN+rVV10", "starting_structure": "a guess, made by putting other elements into another crystal's structure, with its cell estimated from like compounds, by learned potentials and a fit to DFT's volumes"}, "ground_state": {"method": "r²SCAN+rVV10", "program": "dft", "energy_above_hull_meV_per_atom": 0, "magnetic_order": "none"}, "notes_on_the_results": {"notes": ["The conductivity isn't settled, since in displacements as large as thermal motion's at 600 K the cubic forces are 40.1% of the harmonic ones, and we trust force constants of the lattice at rest only up to 30%. The fitted force constants give no imaginary phonon.", "The calculation gives its phonons a mean width of 31.9% of their frequencies, counting none as over 100%, which is too wide for the method, whose limit is 8%. That width may be the method's error, since the crystal has stiff bonds, with phonons up to 2209 cm⁻¹, and where such bonds swing, as in a molecular ion, this method can overstate four-phonon scattering. Without four-phonon scattering, whose calculated rates are unsure once they are so high, the mean width would be 5.2%. The solution itself came to 1.68 W/(m K), as a mean over directions. That and the figures below may be far off, and count as no values. In our tests, crystals that were too anharmonic mostly came out at 0.4 to 0.9 times their measured conductivities, but CuI at 4 times. The force constants were fitted to the forces in 128 randomly displaced supercells, with Born charges found by perturbation theory with r²SCAN.", "By direction, the solution came to 1.29 W/(m K) in the plane of a and b, and 2.46 along c.", "The heat capacity is 1.36 MJ/(m³ K). In displacements as large as classical thermal motion's, the cubic forces are 40% of the harmonic ones. The strongest bonds set that figure, which says little of a loosely held atom. Over all the modes, most of which carry little heat, the phonons' widths are on average 31.9% of their frequencies, and would be 5.2% without four-phonon scattering. Four-phonon collisions make 34% of the scattering of those that carry the heat.", "Half of the heat is carried by phonons below 40 cm⁻¹, and nine tenths below 68, in a spectrum that reaches 2209 and whose widest gap runs from 524 to 2199. Half is carried by free paths of over 12 nm, in modes that hold 2.7% of the heat capacity. Half is carried by phonons that are faster than 1.6 km/s, and half by those that live longer than 7.2 ps. These medians follow whichever modes still carry the heat, so more scattering can raise them.", "By frequency, in steps of 10 cm⁻¹ from zero, the shares of the heat are 6, 19, 10, 14, 20, 16, 7 and 5%, with 3% above 80. By branch, counted from the lowest at each wavevector, the first 6 carry 29, 31, 37, 0, 0 and 2%, and the other 3 together 0%.", "These are the 8 modes with the largest shares of the heat on this mesh of 6,069 wavevectors, each with its number of equivalent wavevectors, its frequency, speed and lifetime, and their joint share: branch 3 at q = (0, 0, 1/7), ×2, 12 cm⁻¹, 2.8 km/s, 320 ps, 6.2%; branch 3 at q = (1/17, 0, 0), ×6, 16 cm⁻¹, 3.6 km/s, 40 ps, 3.7%; branch 2 at q = (0, 1/17, 1/7), ×6, 9 cm⁻¹, 1.6 km/s, 160 ps, 2.4%; branch 1 at q = (1/17, 0, 1/7), ×6, 10 cm⁻¹, 2.0 km/s, 77 ps, 1.9%; branch 2 at q = (1/17, 0, 0), ×6, 9 cm⁻¹, 2.3 km/s, 36 ps, 1.3%; branch 1 at q = (1/17, 0, 0), ×6, 9 cm⁻¹, 2.1 km/s, 34 ps, 1.1%; branch 2 at q = (1/17, 1/17, 1/7), ×12, 17 cm⁻¹, 2.4 km/s, 17 ps, 1.0%; branch 3 at q = (1/17, 0, 1/7), ×6, 19 cm⁻¹, 3.0 km/s, 17 ps, 1.0%. The modes nearest Γ also stand for the longer waves that the mesh misses, so their shares, and those of the lowest frequencies, depend on the mesh. The four-phonon rates are sampled at random, so the lifetime and share of a mode that is scattered mostly that way can be far off.", "It would be the same with one isotope of each element, and 1% lower by relaxation times, which treat every collision as resisting the flow. Tunnelling between modes gives 23% of it, or 0.38 W/(m K), which is left out of the shares of the heat above. Our own correction for the longest sound waves, which phono3py's mesh samples poorly, gives 7% of the conductivity. In grains of 100 nm, whose walls scatter every phonon, it is 1.38 W/(m K), or 82% as much. That includes 0.38 W/(m K) of tunnelling, which was calculated again with the walls' scattering added to the modes' widths. Of the heat in those grains, tunnelling aside, half is carried below 45 cm⁻¹ and nine tenths below 70, and the lowest three branches carry 97%. With tunnelling, the conductivity within such a grain is 1.08 W/(m K) along a, 1.08 along b and 1.98 along c. Tunnelling isn't calculated again for the mean value with one isotope of each element, but is held at 0.38 W/(m K). No value is given without four-phonon scattering, since it came out over three times as high or unphysical, as can happen where a mode has almost no three-phonon decay on the mesh.", "By the fitted force constants, the lowest optical mode at Γ is 124 cm⁻¹, moving the atoms mostly along c, with 85% of its kinetic energy on P and 12% on Ra; and the lowest mode of the waves that double the cell, at q = (0, 1/2, 1), is 44 cm⁻¹, moving the atoms mostly perpendicular to c, with 90% of its kinetic energy on Ra. A mode can be low because its atoms are heavy, so these shares needn't show which atom is held most loosely.", "At 600 K its phonons are strongly damped. Heat then also shifts their frequencies, which is left out, and can change the value by a third or more. The widths and the four-phonon share may be too high, and the conductivity too low, since the crystal has stiff bonds, with phonons up to 2209 cm⁻¹, and where such bonds swing, as in a molecular ion, this method can overstate four-phonon scattering. Hydrogen's zero-point motion is large, and its effect on the force constants is left out. In our test, r²SCAN gave LiH 1.5 times its measured conductivity, and NaH 3 times a pressed pellet's.", "A separate calculation of its harmonic spectrum, by frozen waves, found no imaginary mode at its own wavevectors."]}, "run_times": {"this_property": ["Drawing of randomly displaced supercells: 1 s on 4 vCPUs (Intel Xeon).", "r²SCAN+rVV10 single point, 54 runs: from 17 s to 94 s (both of those: 27 atoms, 12 k-points) on 16 vCPUs, summing to 36 min.", "r²SCAN+rVV10 single point, 78 runs: from 50 s (18 atoms, 12 k-points) to 2.3 min (27 atoms, 8 k-points) on 4 vCPUs (Intel Xeon), summing to 1.9 h.", "r²SCAN DFPT permittivity and Born charges with their ground state (3 atoms, 7×7×7 k-mesh, 8×8×8 k-mesh for the field's response in a reduced basis, 12×12×12 k-mesh for the sum of the electric susceptibility): 1.8 min on 4 vCPUs (Intel Xeon).", "phono3py and FourPhonon, phonon Boltzmann transport with three-phonon scattering and randomly sampled four-phonon processes, after a fit of force constants to given forces (3 atoms, 6,069 three-phonon q-points): 3.9 min on 16 vCPUs (AMD EPYC).", "Together these used 18 vCPU-hours."]}}